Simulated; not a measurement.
{"formula": "K2Cd(SeO3)2", "space_group": "R-3m", "property": "point defect", "of": {"defect": "Li on Cd's site"}, "method": {"name": "r²SCAN supercell at one k-point, searched from several starting structures in PBEsol, corrected for its size, and set against HSE06's band edges", "program": "VASP 6.6.1, with our DFT code for the band edges and the permittivity, and pydefect 0.10.1 for the correction", "known_error": "Twenty-four acceptors' levels were 0.26 eV from measured ones on average, and mostly too deep; formation energies were 0.5 eV off for Schottky and Frenkel pairs, nearly all in halides, and a like calculation of neutral oxygen vacancies was 0.8 eV off."}, "notes": ["Charges from +3 to −1 were calculated, in a supercell of 66 atoms whose images lie 10.7 Å apart. There, at one mean-value k-point, away from Γ, VASP relaxed 16 defect structures with PBEsol, and then, with r²SCAN, the best at each charge that the defect held. A relaxation stops, often at its first step in the second functional, once it is predicted to gain under 4 meV more in the first or 8 meV in the second, and that gain is counted. One that runs out of steps may have up to 50 meV left. The size correction (after Kumagai and Oba) uses a static permittivity of 5.0 to 10.4 by axis.", "Only the nearest neighbours are listed, so longer bonds may be left out.", "The remaining notes are on the crystal's structure and ground state.", "The gap in r²SCAN is typically 20 to 30% too narrow, by our tests."], "caution": "Some of these results are doubtful; see the notes after them.", "values": {"stable_charges": null, "transition_levels": null, "formation_energy_with_fermi_level_at_valence_band_top_eV": null, "formation_energy_with_fermi_level_in_mid_gap_eV": null}, "structure": {"cell": {"a": 5.699, "c": 18.914}, "sites": [["K", "6c", 0, 0, 0.196], ["Cd", "3a", 0, 0, 0], ["Se", "6c", 0, 0, 0.3762], ["O", "18h", 0.1561, 0.8439, 0.5861]], "relaxed_in": "r²SCAN", "starting_structure": "a measured one from the Crystallography Open Database"}, "ground_state": {"method": "r²SCAN", "program": "our DFT code", "energy_above_hull_meV_per_atom": 0, "magnetic_order": "none"}, "notes_on_the_results": {"notes": ["The band edges are HSE06's, by our DFT code, 5.5 eV apart. Aligned by the mean electrostatic potential, HSE06's valence-band top lies 0.63 eV below r²SCAN's, and its conduction-band bottom 0.37 eV above r²SCAN's, whose gap is 4.46 eV with the supercell's settings. Unless it is said below, a deep level stays put while those edges move, so its depth changes by that edge's shift.", "The defect's levels aren't settled, since at a charge of +3 and +2 the whole cell rearranged. Started from the same rearrangement, the perfect supercell gains nothing that matters in PBEsol, so the rearrangement is the defect's own, and reaches too far for this cell.", "The study goes on without counting those runs of the defect, so none of the numbers below is settled. That leaves no calculated state at a charge of +3 and +2, though one there may be stable. It may lie far lower, so any formation energy below may be far too high, and any charge beyond those that were calculated is a guess. As the Fermi level rises through the gap, the defect's charge goes from 0 to −1. (0/−1) lies 1.60 eV above the valence-band top and 3.87 eV below the conduction-band bottom: its hole traps itself on and around one Se (one with 3 O neighbours). That comes from the closed shell's own orbital, counted from the band edge, which avoids the self-interaction that spreads such a carrier. This level moves with that edge, so HSE06's shift is no part of its depth. In our tests a carrier that spreads this far over its neighbours came out 0.2 to 0.3 eV too deep in a cell of the usual size.", "At a charge of −1, it has 6 O at 2.19 to 2.38 Å, where Cd had 6 O at 2.32 Å. At a charge of 0 the defect has the trapped hole. 27% of its orbital is on one Se, with 65% in all on three O nearby. The Se's 3 bonds to O, of 1.68 to 1.72 Å, shorten by 0.05 Å. The Se moves 0.20 Å relative to those neighbours.", "Formation energy, not settled: 0.00 eV with the Fermi level in mid-gap (1.14 eV at the valence-band top and −2.73 eV at the conduction-band bottom), under the conditions of growth that favour the defect most, with chemical potentials, counted from the elements at 0 K, of −3.15 eV for Li and −2.02 eV for Cd, in equilibrium with solid K₂SeO₄ from the Materials Project, solid K₂Se₂O₅ from the Materials Project and solid Li₂SeO₃ (structure by analogy). Where the energy is below zero, the defect would form until it had moved the Fermi level.", "At a charge of 0 the defect can capture an electron from the conduction-band bottom, which frees 3.87 eV. Its luminescence isn't settled, since its levels aren't, so these numbers are only for information. The atoms then move, by 4.4 amu^½ Å in mass-weighted distance, and give 1.22 eV to phonons, so the emission peaks at 2.66 eV. Of that relaxation, 0.37 eV is the correction for the cell's size, mostly for the ions' polarisation beyond it. The motion and its forces are only those within the cell. By the forces that set off that motion, the phonons' mean energy is 64 meV, and so the Huang–Rhys factor is 19. That makes the band 0.65 eV wide at half its height in the cold, and 0.71 eV at 300 K. The two states' parabolas cross 1.5 eV up, which is the classical barrier to capture without light. Any error in HSE06's gap passes into these energies.", "At a charge of +3 and +2 at least one starting structure didn't settle, or rearranged the whole cell, and is left out.", "These further numbers aren't settled. States at a charge of +3 and +2 aren't counted, since the whole cell rearranged. If they are counted, then by r²SCAN's own states, at +3, +2, +1, 0 and −1, without the trapped one, (+3/−1) lies 0.45 eV above the valence-band top, and the uncounted state at a charge of +2 misses being stable by 0.66 eV."]}, "run_times": {"this_property": ["Our DFT code, r²SCAN single point (11 atoms, 4×4×4 k-mesh): 6 s on 4 vCPUs (Intel Xeon).", "Our DFT code, HSE06 single point with band energies (11 atoms, 36 k-points, bands at 3 k-points): 32 s on 16 vCPUs (Intel Xeon).", "Our DFT code, r²SCAN single point with band energies (11 atoms, 100 k-points, bands at 4 k-points): 9 s on 4 vCPUs (Intel Xeon).", "Our DFT code, r²SCAN DFPT Γ-point phonons, permittivity and Born charges with their ground state (11 atoms, 4×4×4 k-mesh, further k-points of its own for the field's response): 27 s on 16 vCPUs (Intel Xeon).", "pydefect, finite-size charge corrections, 23 runs: 2 to 3 s each on 4 vCPUs, summing to 48 s.", "Its runs, timed or not, include those on the perfect crystal, and any on an element, but not those behind its hull of competing phases."]}}